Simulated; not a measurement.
{"subject": "Segregation of S to the coincidence interface of Mo(110) with O-terminated α-quartz SiO2(0001)", "series": ["Guests at the coincidence interface of Mo(110) with O-terminated α-quartz SiO2(0001), in which the guest changes", "S at the interfaces of Mo (bcc), in which the other material or the faces that meet changes"], "method": "Plane-wave PAW r²SCAN, at a cutoff of 540 eV, with no spin–orbit coupling, zero-point energy or entropy. The periodic cell has 203 sites and one guest for every 1.19 nm² of the interface, 9.5 Å from its images. Its size is fixed, and its second interface, whose atoms are held, is 12.6 Å away across the Mo. The learned potential PET-MAD proposed forms at the interface from 114 starts. r²SCAN relaxed 10 of those forms, mostly the likeliest to be lowest. The perfect crystal, in a cell of 128 sites, was searched likewise. The starts had the guest both on sites and in holes, and an atom that it replaces goes to the perfect crystal. A guest beside a vacancy wasn't tried, and a large one may lie lower there. Nor was it tried on the sites of the SiO2 or inside that, where it may lie lower. Relaxations ran to 0.015 eV/Å, looser than the program's default, on 3 k-points with a Gaussian smearing of 0.25 eV. Each energy is a single point on 20 k-points, at a smearing of 0.15 eV, with a search for lower electronic states, extrapolated to no smearing. In those the program solves a few k-points and interpolates to the rest, which isn't its default, and the search's trials take a coarser mesh. The other cells' meshes are about as dense. The other methods are such single points on r²SCAN's lowest structures, scaled to their own volume of Mo: PBEsol (510 eV, lengths × 0.9932) and RPBE (510 eV, lengths × 1.008). Neighbours are an element's atoms up to 1.25 times as far as its nearest. A segregation energy is a form's energy less that of the guest's lowest form in the perfect crystal, so a negative one means that the interface binds it. Whether the guest would dissolve or precipitate isn't tested.", "known_errors": "In our tests on 6 cases at interfaces, twice the area moved the lowest segregation energy by 0.04 eV on average (8% of the mean size, and at most 0.11 eV), and the change in the work of separation by 0.07 eV on average (8% of the mean size, and at most 0.18 eV). Harder searches on other potentials found a form over 0.05 eV lower, in the bulk or at the interface, in none of 20 random cases, and on the faces in 4 of 20. None of those tests had a compound wire or SiO2. ", "lab_check": "Too few measurements could be compared to pass or fail our segregation energies at interfaces. Against the only one, a loosely measured enthalpy at Al's interface with Al₂O₃, r²SCAN bound the guest too weakly, by 57% of the measured size.", "clean_interface": {"method": "r²SCAN", "surface_cells_of_wire_and_partner": [17, 6], "angle_between_their_shortest_lattice_vectors_deg": 4.7, "wire_strain_percent": 0, "partner_principal_strains_percent": [-0.9, -4.3], "wire_thickness_A": 12.6, "partner_thickness_A": 11.2, "wire_atoms_in_a_full_layer": 17, "wire_atoms_added_at_the_interface": -1, "wires_outer_layers": [{"atoms": 16, "spacing_from_the_partners_first_layer_A": 1.59}], "pairs_across_the_interface": {"Mo-O": {"shortest_A": 2.06, "within_2.64_A": {"pairs_per_nm2": 23.5, "mean_A": 2.2}}, "Mo-Si": {"shortest_A": 2.78, "within_3.18_A": {"pairs_per_nm2": 8.4, "mean_A": 3.01}}}, "parted_face": "The faces keep the interface's own arrangement or number of atoms, so they aren't both perfect.", "work_of_adhesion_against_a_perfect_face_J_m2": 6.02, "work_of_parting_one_layer_within_the_wire_J_m2": 5.9, "bonds_that_the_partners_bare_face_formed_A": {"O-O": [1.44, 1.45, 1.61, 1.62]}, "partner": "Every layer of it has distorted, by 0.21 to 0.85 Å.", "found_by": "learned potentials' searches over translations and the number of the wire's atoms, with the lowest forms relaxed in r²SCAN. The orientation and termination were chosen, and the interface was kept sharp."}, "in_the_perfect_crystal": [{"form": "in place of Mo", "r²SCAN": {"site_without_the_guest": {"neighbours": "14 Mo at a mean 2.91 Å", "Voronoi_volume_A3": 15.6}, "guest_to_neighbours_A": {"Mo": [2.56, 2.56, 2.59, 2.59, 2.85, 2.85, 2.89, 2.89, 2.96, 3.16, 3.19, 3.19]}, "guest_Voronoi_volume_A3": 15.5, "largest_move_of_the_host_A": 0.04, "guest_Bader_charge_e": -1.05}}], "at_the_interface": [{"form": "in place of Mo, 1.1 Å from the plane", "such_places_per_nm2": 0.84, "r²SCAN": {"site_without_the_guest": {"neighbours": "2 O at a mean 2.26 Å and 6 Mo at a mean 2.76 Å", "Voronoi_volume_A3": 15.3}, "guest_off_that_site_A": 0.75, "guest_to_neighbours_A": {"Mo": [2.42, 2.44, 2.47, 2.48, 2.53], "O": [2.81, 2.98, 3.09]}, "guest_Voronoi_volume_A3": 15.7, "largest_move_of_the_host_A": 0.61, "guest_Bader_charge_e": -0.95, "segregation_energy_eV": -2.63}}, {"form": "interstitial, 0.8 Å from the plane, towards the SiO2", "such_places_per_nm2": 0.84, "r²SCAN": {"nearest_site_of_the_clean_cell_A": 2.2, "guest_to_neighbours_A": {"Mo": [2.33, 2.35, 2.39], "O": [2.78, 2.8, 2.88, 3.02, 3.04, 3.06], "Si": [3.12, 3.22, 3.41, 3.51]}, "guest_Voronoi_volume_A3": 16.7, "largest_move_of_the_host_A": 0.67, "guest_Bader_charge_e": -0.77, "segregation_energy_eV": -2.6}}, {"form": "interstitial, 1.0 Å from the plane", "such_places_per_nm2": 0.84, "r²SCAN": {"nearest_site_of_the_clean_cell_A": 2.45, "guest_to_neighbours_A": {"Mo": [2.46, 2.48, 2.7, 2.7, 2.84, 2.85, 3.02], "O": [3.22, 3.22, 3.23, 3.26, 3.26, 3.3, 3.42]}, "guest_Voronoi_volume_A3": 16.4, "largest_move_of_the_host_A": 0.13, "guest_Bader_charge_e": -0.95, "segregation_energy_eV": -2.59}}, {"form": "in place of Mo, 1.1 Å from the plane", "such_places_per_nm2": 0.84, "r²SCAN": {"site_without_the_guest": {"neighbours": "1 O at a mean 2.12 Å and 10 Mo at a mean 2.86 Å", "Voronoi_volume_A3": 15.0}, "guest_off_that_site_A": 0.68, "guest_to_neighbours_A": {"Mo": [2.39, 2.42, 2.43, 2.45, 2.58], "O": [2.87, 2.98, 3.03, 3.39]}, "guest_Voronoi_volume_A3": 15.4, "largest_move_of_the_host_A": 0.35, "guest_Bader_charge_e": -0.96, "segregation_energy_eV": -2.59}}, {"form": "in place of Mo, 1.1 Å from the plane", "such_places_per_nm2": 0.84, "r²SCAN": {"site_without_the_guest": {"neighbours": "2 O at a mean 2.24 Å and 6 Mo at a mean 2.77 Å", "Voronoi_volume_A3": 15.3}, "guest_off_that_site_A": 0.79, "guest_to_neighbours_A": {"Mo": [2.44, 2.45, 2.45, 2.47, 2.56], "O": [2.89, 2.93, 2.99]}, "guest_Voronoi_volume_A3": 15.8, "largest_move_of_the_host_A": 0.57, "guest_Bader_charge_e": -0.95, "segregation_energy_eV": -2.58}}, {"form": "in place of Mo, 1.1 Å from the plane", "such_places_per_nm2": 0.84, "r²SCAN": {"site_without_the_guest": {"neighbours": "1 O at a mean 2.13 Å and 10 Mo at a mean 2.84 Å", "Voronoi_volume_A3": 14.9}, "guest_off_that_site_A": 0.68, "guest_to_neighbours_A": {"Mo": [2.37, 2.43, 2.44, 2.47, 2.58], "O": [2.95, 3.06, 3.07, 3.33, 3.58]}, "guest_Voronoi_volume_A3": 15.6, "largest_move_of_the_host_A": 0.36, "guest_Bader_charge_e": -0.97, "segregation_energy_eV": -2.51}}, {"form": "in place of Mo, 0.7 Å from the plane (the tightest site)", "such_places_per_nm2": 0.84, "r²SCAN": {"site_without_the_guest": {"neighbours": "3 O at a mean 2.34 Å, 7 Mo at a mean 2.78 Å and 1 Si at a mean 2.90 Å", "Voronoi_volume_A3": 14.2}, "guest_off_that_site_A": 0.52, "guest_to_neighbours_A": {"Mo": [2.37, 2.4, 2.55, 2.61, 2.62, 2.71, 2.91], "O": [2.78, 2.89, 3.07]}, "guest_Voronoi_volume_A3": 14.7, "largest_move_of_the_host_A": 0.65, "guest_Bader_charge_e": -0.98, "segregation_energy_eV": -2.46}}], "lowest_form": {"segregation_energy_eV": {"r²SCAN": -2.63, "PBEsol": -2.2, "RPBE": -2.43}, "agreement": "The methods agree on the sign. In r²SCAN, PBEsol and RPBE the interface binds the guest. They span 0.43 eV, or 16% of the largest."}, "cohesion": {"method": "The cell is parted between its two materials by 13 Å of vacuum, with a dipole correction, and relaxed. The change in the work of separation is the guest's energy on the faces less that in its lowest form at the interface (Rice and Wang's measure), so a positive one strengthens it and a negative one embrittles it. This is ideal brittle parting, with no plasticity, and it matters only as far as the guest gathers there. r²SCAN relaxed 4 of the potential's forms on the faces. Some places that would also draw an added Mo atom out of the perfect crystal aren't counted for an added guest. The two materials stay joined at the cell's second interface.", "lab_check": "This sort missed its lab check, of the sign of a guest's effect on adhesion. With the guest in the lowest form that counted on either face, r²SCAN (in some cases r²SCAN+rVV10) had the right sign in 12 of 13 cases where it lowers a measured adhesion, and in 6 of 11 where it raises one (3 of 11 before we found values on oxides' faces unsound, and stopped counting them). With the guest kept on the wire's face those were 9 of 13 and 9 of 11. Most of the measurements are loose, and a bare face can be far more reactive than a real one.", "doubts": ["The bare oxygen-rich face is far more reactive than a real one, and the lowest way of pairing its oxygens wasn't searched for.", "Some of these results are doubtful; see the notes after them."], "with_the_guest_on_the_face_of_the_wire": {"form": "added, 1.7 Å beyond the outermost plane of the face of Mo", "r²SCAN": {"guest_to_neighbours_A": {"Mo": [2.4, 2.4, 2.47]}, "largest_move_of_the_host_A": 0.11, "guest_Bader_charge_e": -0.92, "change_in_work_function_eV": 0.14, "segregation_energy_eV": -4.91}, "change_in_work_of_separation_eV_per_guest": {"r²SCAN": -2.28, "PBEsol": -2.07, "RPBE": -2.16}, "at_this_coverage": {"r²SCAN": {"J_m2": -0.31, "percent_of_the_clean_work": -5.1}}, "agreement": "The methods agree on the sign. In r²SCAN, PBEsol and RPBE it lowers the work of this parting, which may not be the easiest. They span 0.21 eV, or 9% of the largest."}, "with_the_guest_on_the_face_of_the_other_material": "No value is given. That parting may be the easier one.", "notes_on_the_results": {"doubts": ["In r²SCAN, PBEsol and RPBE, on the faces, the cell without the guest is magnetic, and the guest can change its moments.", "The clean Mo parts more easily within itself, so this isn't where the joint would break, and its own atoms may also gain by staying on the other face.", "So its faces are metastable, and the value of a guest that disturbs them is unsure by up to about 4.3 eV."]}}, "structure": {"about": "The lowest form at the interface, relaxed in r²SCAN, in Å, from the guest outwards. The interface is normal to z.", "cell": [[-5.457, 7.718, 0.0], [-11.824, -5.145, 0.0], [0.071, -0.825, 23.797]], "atoms": "S 0.00 0.00 0.00; Mo -0.26 2.36 0.50; Mo -2.34 -0.60 0.29; Mo 1.41 0.88 -1.83; Mo -1.36 0.90 -1.87; Mo -0.41 -1.72 -1.81; O 2.19 0.41 1.71; O 0.38 -2.31 1.84; O -2.05 1.49 1.76; Mo 1.43 -2.97 0.25; Mo 2.38 2.28 0.37; Mo 3.27 -0.48 0.24; Mo 2.34 -1.70 -1.93; Mo -1.49 -3.11 0.49; Mo 0.52 3.45 -1.80; Si -2.66 0.52 2.95; O -1.44 -0.18 3.73; Mo -3.30 2.29 0.28; Mo -3.15 -1.71 -1.87; O -3.53 -0.53 2.06; Mo 0.49 -0.40 -4.08; O -0.70 3.79 1.96; Si 3.01 1.13 2.93; Mo -2.23 3.42 -1.86; Si 0.02 -3.38 3.01; Mo -4.06 0.86 -1.81; Mo 4.12 0.90 -1.83; Mo -0.41 2.16 -4.06; Mo 0.45 -4.23 -1.86; Mo -2.24 -0.41 -4.06; O 1.99 1.60 4.07; O 3.73 2.32 2.09; O -3.10 -3.13 2.09; Mo -4.92 -0.44 0.39; Mo 3.99 -2.97 0.23; O -0.86 -2.71 4.18; O -0.85 -4.49 2.17; Mo -4.10 -2.97 0.28; Mo 1.63 4.78 0.43; Mo 3.23 3.44 -1.88; Mo -2.26 -4.28 -1.74; Mo 2.31 2.17 -4.07; Si -1.20 -1.30 4.88; Mo -1.33 -2.98 -4.05; Mo 3.22 -0.40 -4.09; Mo 1.39 -2.99 -4.09; O 4.07 0.14 3.62; Mo 5.04 2.20 0.38; O -3.63 1.21 4.03; Mo -3.15 2.16 -4.10; O 1.35 -3.98 3.72; Si 0.06 4.82 2.97; Mo 5.08 -1.74 -1.85; O 1.22 4.08 3.81; Mo 5.69 -0.48 0.44; Si 1.30 2.84 4.83; O -0.17 2.39 5.30; O 2.42 -1.23 5.22; O -0.04 -0.86 5.90; Mo -5.74 2.21 0.46; Si 3.93 -1.03 4.73; O 3.21 4.98 2.04; Mo 4.18 4.70 0.25; Mo -5.86 -1.70 -1.87; Mo 1.42 4.74 -4.06; Mo -4.97 -0.41 -4.07; O -2.55 -1.49 5.72; Si -4.28 -3.80 2.96; O 4.44 -2.38 4.04; Mo -4.05 -3.00 -4.08; Mo -1.31 0.87 -6.32; Mo 1.40 0.88 -6.31; Mo 4.14 -2.98 -4.07; Mo -0.43 -1.68 -6.32; O -6.33 0.59 1.72; Mo 2.32 6.03 -1.76; Si -3.91 2.58 4.84; Si 1.44 -1.10 6.49; O 6.20 -1.77 2.03; O 6.43 1.15 1.73; Mo 5.05 2.15 -4.06; Mo 2.31 -1.69 -6.30; O -2.67 2.90 5.81; Mo -6.77 0.89 -1.83; Si -1.23 2.71 6.47; Mo 6.85 0.85 -1.81; O -4.88 -3.03 4.24; Mo 0.49 3.46 -6.30; Mo 5.95 -0.41 -4.06; Mo -3.13 -1.69 -6.30; O 2.17 3.28 6.11; O -3.83 -5.20 3.57; O -6.40 -1.15 3.54; Mo -5.87 2.16 -4.06; Mo 4.14 4.75 -4.07; Mo -2.22 3.44 -6.30; Mo -4.04 0.88 -6.30; Mo -3.13 -5.55 -4.06; Mo 4.13 0.87 -6.30; Mo 0.48 -4.25 -6.29; O 1.83 0.16 7.42; O 4.64 2.56 5.59; O 4.81 -0.62 6.01; O -1.18 1.50 7.54; Si -3.71 -1.19 6.78; Mo 3.24 3.44 -6.28; Si -5.90 -1.94 4.85; Si -7.31 0.05 2.99; O -5.09 -1.06 5.94; O -2.37 -4.78 5.85; Mo -2.23 -4.29 -6.28; O 1.56 -2.45 7.38; O -5.25 2.45 5.71; Mo 5.04 -1.69 -6.28; Si 3.63 3.08 6.75; Si -3.23 -5.79 4.94; O -3.43 0.21 7.56; O -0.84 4.10 7.20; O -0.75 -3.56 7.55; Si -1.00 -4.93 6.71; Mo 0.52 -0.41 -8.60; Mo -5.87 -1.68 -6.30; Si -2.19 0.67 8.50; Mo -0.40 2.16 -8.54; O -7.67 0.80 4.37; Mo -2.27 -0.38 -8.61; O 3.53 2.06 7.98; Mo 2.32 6.03 -6.28; Si 0.55 -3.17 8.43; O -3.75 -2.37 7.88; Si 2.63 0.90 8.61; Mo -1.35 -2.96 -8.51; Mo 2.30 2.18 -8.55; Mo 1.43 -3.01 -8.51; Mo 3.20 -0.39 -8.55; Si 6.19 -0.64 6.81; Mo -6.77 0.88 -6.29; O -1.55 -0.64 9.16; Mo -3.16 2.20 -8.50; Mo 6.87 0.89 -6.28; O 7.39 -1.19 5.86; O 4.17 4.48 7.31; O 6.43 0.87 7.32; Mo 1.43 4.74 -8.47; Mo -1.34 4.75 -8.55; Mo -4.00 -2.99 -8.52; Mo -4.93 -0.42 -8.56; O 0.32 -2.17 9.66; O 1.58 1.45 9.71; O 0.85 3.86 9.23; O 3.66 -0.06 9.39; Mo 5.06 2.17 -8.49; O -2.55 1.59 9.75; O 6.03 -1.60 8.09; O 1.11 -4.51 9.11; O -6.55 1.60 7.79; Si -4.58 -3.58 8.53; Si 5.22 -2.92 8.52; Mo 5.98 -0.41 -8.53; Si -0.78 -1.29 10.42; Mo -5.86 2.15 -8.53; Mo 4.10 4.76 -8.54; Mo -3.15 -5.54 -8.50; O 4.02 -2.60 9.55; Mo -1.41 1.05 -10.65; Mo -0.44 -1.86 -10.65; Si 1.01 2.78 10.41; O -3.65 -4.69 9.20; O -5.86 -0.41 9.29; Mo 1.40 0.73 -10.89; Si -7.08 0.26 8.48; Si 3.68 -1.28 10.43; Mo 2.14 -1.78 -10.86; Mo 0.55 3.57 -10.66; Si -3.66 2.53 10.41; Mo 4.12 0.97 -10.60; Mo 0.39 -4.29 -10.60; Mo -3.18 -1.58 -10.89; O -0.14 -0.20 11.46; Mo -2.06 3.48 -10.76; O -5.55 -2.97 9.68; O -0.32 2.59 11.30; O 2.30 -1.34 11.29; Mo -3.99 0.92 -10.92; Mo 3.25 3.37 -10.72; O -1.61 -2.28 11.42; Mo -2.18 -4.32 -10.74; Mo 5.07 -1.61 -10.58; Si -5.56 -1.53 10.42; O -4.17 -1.25 11.24; Mo -5.84 -1.77 -10.58; O 2.08 3.36 11.56; Si -3.21 -5.79 10.29; O -4.60 1.60 11.38; O 2.48 -4.12 11.43; O -1.97 -5.18 11.10; O 4.81 -1.10 11.58; Mo 2.25 6.05 -10.83; O -8.27 0.57 9.51; Mo -6.89 0.83 -10.61; Mo 6.92 0.90 -10.67; O -6.72 -1.53 11.59; O 7.46 -1.07 11.38"}, "run_times": ["relaxations with the learned potential PET-MAD, which propose the guest's sites, 3 runs (128 to 203 atoms): 98 to 2,830 s each on 16 vCPUs (AMD EPYC, Intel Xeon).", "r²SCAN relaxation, 5 runs (128 to 129 atoms): 162 to 494 s each on 8 vCPUs (AMD EPYC, Intel Xeon).", "r²SCAN single point, with a search for lower electronic states, in the DFT code, 2 runs (128 to 203 atoms): 38 to 187 s each on one H200.", "r²SCAN single point, with a search for lower electronic states, in the DFT code, 7 runs (128 to 204 atoms): 976 to 3,598 s each on 16 vCPUs (AMD EPYC, AMD EPYC 9755, Intel Xeon).", "PBEsol stresses of the perfect crystal, for its lattice, in the DFT code (1 atoms): 5 s on 16 vCPUs (AMD EPYC).", "PBEsol single point, with a search for lower electronic states, in the DFT code (128 atoms): 500 s on 16 vCPUs (Intel Xeon).", "PBEsol single point, with a search for lower electronic states, in the DFT code (128 atoms): 36 s on one H200.", "RPBE stresses of the perfect crystal, for its lattice, in the DFT code (1 atoms): 4 s on 16 vCPUs (AMD EPYC).", "RPBE single point, with a search for lower electronic states, in the DFT code (128 atoms): 276 s on 16 vCPUs (Intel Xeon).", "RPBE single point, with a search for lower electronic states, in the DFT code, 3 runs (128 to 203 atoms): 29 to 124 s each on one H200.", "r²SCAN relaxation, 2 runs (203 atoms): 14 to 48 s each on one H200.", "r²SCAN relaxation, 16 runs (203 to 204 atoms): 369 to 1,819 s each on 16 vCPUs (AMD EPYC, Intel Xeon, Intel Xeon 6975P-C).", "r²SCAN single point, with a search for lower electronic states, in the DFT code, 4 runs (203 to 204 atoms): 56 to 215 s each on one H100.", "r²SCAN single point, with a search for lower electronic states, in the DFT code, in which at least one calculation stopped for want of memory: 384 s on 16 vCPUs (Intel Xeon).", "PBEsol single point, with a search for lower electronic states, in the DFT code, 5 runs (203 to 204 atoms): 31 to 116 s each on one H100.", "RPBE single point, with a search for lower electronic states, in the DFT code, 3 runs (203 to 204 atoms): 34 to 164 s each on one H100.", "r²SCAN relaxation, in which at least one calculation stopped for want of memory, 4 runs: 496 to 969 s each on 16 vCPUs (AMD EPYC, Intel Xeon).", "r²SCAN relaxation, 4 runs (203 to 204 atoms): 1,578 to 2,879 s each on 32 vCPUs (AMD EPYC 9755, Intel Xeon).", "r²SCAN relaxation (203 atoms): 52 s on one H100."]}